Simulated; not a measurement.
{"formula": "CuPdP2O7", "space_group": "C2", "property": "refractive index and optical absorption", "method": {"name": "r²SCAN by independent particles, moved to HSE06's gap, without excitons, local fields, phonons or spin–orbit coupling", "program": "dft", "known_error": "We have no test on magnets, and in our tests on 54 other crystals with direct gaps over 1.2 eV, it missed the refractive index measured below the gap by 3% on average."}, "notes": ["The onsets share the error of HSE06's gap. In our tests on nine magnetic oxides of copper, HSE06's gap was always wider than the measured one, by 1.4 eV on average.", "The remaining notes are on the crystal's structure and ground state.", "r²SCAN binds monovalent Cu in oxides too weakly against divalent Cu and the metal, by about 0.1 eV for each Cu atom in our test against measurement. So it makes Cu₂O unstable against CuO and Cu, though the real one is stable.", "r²SCAN can choose the wrong magnetic order, or give one to a crystal that really has none."], "caution": "Some of these results are doubtful; see the notes after them.", "structure": {"cell": {"a": 7.377, "b": 8.292, "c": 4.661, "beta": 112.17}, "sites": [["Cu", "2a", 0, 0, 0], ["Pd", "2a", 0, 0.3757, 0], ["P", "4c", 0.1826, 0.6821, 0.4181], ["O", "2b", 0, 0.6345, 0.5], ["O", "4c", 0.1407, 0.182, 0.2664], ["O", "4c", 0.1631, 0.8466, 0.2779], ["O", "4c", 0.2014, 0.5463, 0.2128]], "relaxed_in": "r²SCAN", "starting_structure": "a calculated one from the Open Quantum Materials Database"}, "values": {"refractive_index_at_long_wavelengths": 1.84, "electronic_permittivity": 3.4, "refractive_index_at_589_nm": 1.9, "refractive_index_at_589_nm_by_polarisation": {"at 27° from a": 1.66, "at 49° from c": 1.99, "along b": 2.01}, "birefringence_at_long_wavelengths": 0.296, "birefringence_at_589_nm": 0.349, "abbe_number": 19, "onset_of_direct_absorption_at_1_per_μm_eV": 3.31, "onset_above_band_gap_eV": 0.07, "onset_of_direct_absorption_at_10_per_μm_eV": 3.91, "direct_absorption_at_589_nm_per_μm": 0, "efficiency_of_an_ideal_solar_cell_0.5_μm_thick_by_direct_absorption_percent": 2.0}, "ground_state": {"method": "r²SCAN", "program": "dft", "energy_above_hull_meV_per_atom": 37, "magnetic_order": "antiferromagnetic"}, "notes_on_the_results": {"notes": ["Every transition is moved up by 2.13 eV, which makes the least direct gap 3.24 eV, as in HSE06. That is also its band gap.", "The transition across r²SCAN's least direct gap is forbidden or nearly so: its Kane energy 2|p|²/m is under 0.01 eV. No transition at that point up to 3.0 eV higher has a mean Kane energy of 1 eV.", "Some polarisation reaches 1 per μm at 3.29 eV, and at 3.86 eV all of them do, a spread of 0.57 eV. The first polarisation lies at 49° from c and the last at 19° from a, 82° apart. In between, the strongest absorption falls back to 1.3 per μm, at 3.50 eV.", "Up to 10 eV, the mean ε₂, smoothed by 0.1 eV, has peaks of 3.3 at 4.5 eV, 1.3 at 5.5 eV, 1.8 at 7.1 eV and 1.6 at 8.6 eV.", "The shift exceeds the gap that it corrects, so the strength of the absorption near the edge is uncertain. Where that absorption is strong, the index is uncertain too, even at long wavelengths. In a magnet one shift for all transitions is crude, and those within an ion's own shell, which colour many such crystals, are missing.", "The remaining notes are on the crystal's structure and ground state.", "The crystal's relaxation moved far from the starting structure.", "The crystal lies 37 meV per atom above another structure of this formula, one built by analogy with a form of HgPdP₂O₇, in space group C2/c.", "Without a U, the gap in r²SCAN of a compound with moments on an open d shell can be several times too narrow."]}, "run_times": {"this_property": ["HSE06 single point with band energies (22 atoms, 36 k-points, bands at 8 k-points, spin-polarised): 62 s on 16 vCPUs (AMD EPYC).", "r²SCAN single point with independent-particle optics (22 atoms, 144 k-points, 159 bands, k·p interpolation between the k-points, spin-polarised): 95 s on 16 vCPUs (AMD EPYC).", "r²SCAN single point with independent-particle optics (22 atoms, 144 k-points, 1 k-point for the optics, 38 empty bands, spin-polarised): 68 s on 16 vCPUs (AMD EPYC).", "Together these used 60 vCPU-minutes."]}}